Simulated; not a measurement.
{"property": "migration barrier, by several methods", "host": "BeO", "host_structure": "wurtzite", "defect": "interstitial Fe", "charge": 0, "unpaired_electrons": 2, "definition": "The highest point of the lowest path that was found on which the guest can travel without end in at least one direction, counted from the defect's lowest form (a form is a relaxed local minimum), at a fixed charge and spin. As for diffusion in equilibrium, the path needn't pass through that form, though a guest that starts there has to get out of it first. The guest may take a host atom's site while that atom stays beside it (within 3.3 Å for the lowest form, unless the path has a lower one, and about 4.6 Å on the way, or 0.3 Å more in the larger cell). It leaves out the energy to form the defect, and any trapping at others. That path is r²SCAN's, for travel within the (0 0 1) plane. A rough first look in r²SCAN tried the charges +3, +2, +1 and 0. This one was taken as the lowest of those over part of the gap. It needn't be the stable one at a given Fermi level.", "in_every_method": "The structures are r²SCAN's, in fixed supercells on the host's r²SCAN lattice, and the other methods' values are at those. A method shares the doubts of those that it builds on. There is no zero-point, thermal or spin–orbit term, and the two functionals have no added dispersion term. The number of unpaired electrons is held.", "check_against_measurements": "The only measured barriers of interstitials in oxides were of H, Li and He in TiO₂, SnO₂ and In₂O₃. The methods agreed far better with each other than with those. The search can miss a lower form or path, which no later method would mend, and a measured barrier can include trapping or be along a harder direction.", "methods": [{"method": "r²SCAN", "program": "dft", "how": "Plane-wave PAW DFT, on the host's r²SCAN lattice, with the supercell fixed and all atoms free. Forms were relaxed from many starts and joined by climbing-image elastic bands, in r²SCAN at 420 eV, in 144 sites with one mean-value k-point. The search then went on from its low forms and hops in 432 sites with the Γ point. In all it took 122 relaxations and 134 bands in r²SCAN. r²SCAN's barrier is from single points on the deciding structures, at 520 eV with one mean-value k-point. Those runs were made earlier, and aren't among the times below.", "known_error": "It missed 5 measured barriers in oxides by 0.42 eV on average (at worst 1.16 too low).", "barrier_eV": 0.56}, {"method": "HSE06", "program": "dft", "how": "r²SCAN's value, plus the change from r²SCAN to HSE06 in self-consistent single points, in 144 sites at 520 eV with one mean-value k-point.", "known_error": "It missed 5 measured barriers in oxides by 0.44 eV on average (at worst 1.17 too low).", "barrier_eV": 0.65}, {"method": "RPA+ on r²SCAN's orbitals", "program": "dft", "how": "r²SCAN's value, plus the change from r²SCAN to exact exchange with random-phase correlation and a local short-range correction, evaluated once on r²SCAN's orbitals. That is for the whole cell of 144 sites at 500 eV, without the cores' correlation, at the one k-point (½, ½, 0).", "known_error": "It missed 5 measured barriers in oxides by 0.47 eV on average (at worst 1.16 too low). Another k-point moved its change by up to 0.24 eV in a test with a small gap, and by 0.03 or less in four others.", "barrier_eV": 0.54, "each_run_with_its_scf": ["24.3 minutes on 32 vCPUs, with 30 GiB", "24.6 minutes on 32 vCPUs, with 29 GiB"]}, {"method": "RPA+ on HSE06's orbitals", "program": "dft", "how": "HSE06's value, plus the change from HSE06 to exact exchange with random-phase correlation and a local short-range correction, evaluated once on HSE06's orbitals. That is for the whole cell of 144 sites at 500 eV, without the cores' correlation, at the one k-point (½, ½, 0).", "known_error": "It missed 5 measured barriers in oxides by 0.47 eV on average (at worst 1.16 too low). Other k-points moved its change by up to 0.05 eV in five hops in Si and Ge.", "barrier_eV": 0.52, "each_run_with_its_scf": ["32.4 minutes on 32 vCPUs, with 40 GiB", "35.7 minutes on 32 vCPUs, with 40 GiB"]}, {"method": "CCSD(T) embedded in RPA+", "program": "dft", "how": "The value in RPA+ on HSE06's orbitals, plus the change when coupled cluster with singles, doubles and perturbative triples replaces it for a region around the defect, in the same cell and at the same k-point. It keeps about 8 to 11 virtual natural orbitals for each occupied one, with an MP2 correction for more. The rest of the crystal stays in RPA+.", "known_error": "It missed 5 measured barriers in oxides by 0.46 eV on average (at worst 1.13 too low). A larger region or more virtual orbitals moved it by up to 0.03 eV in five simple closed-shell hops.", "why_null": "It wasn't run, since a region of whole shells, with all the nearest neighbours of the atoms that change, would have over about 33 occupied orbitals, the limit that was set for these machines' memory.", "barrier_eV": null}], "structures": {"about": "r²SCAN's places in the smaller cell, in Å, of the atoms near the change, at the minimum and then at the saddle, where like atoms are paired by nearness. The saddle needn't lie beside the minimum, so the arrows needn't show a single hop, and an atom's periodic image may be nearer to the guest than the place that is shown.", "unit_cell_ang": [[2.69, 0.0, 0.0], [-1.345, 2.33, 0.0], [0.0, 0.0, 4.37]], "supercell_ang": [[0.0, 9.319, 0.0], [-8.071, -4.66, 0.0], [0.0, 0.0, 13.109]], "atoms": ["Fe 0.00 0.00 0.00 → 0.04 -0.94 0.66", "Be 0.00 1.31 1.39 → -0.05 0.29 -0.73", "O -1.70 0.63 -0.57 → -1.52 0.78 -0.58", "O 1.70 0.63 -0.57 → 1.47 0.72 -0.56", "O 1.29 2.10 1.91 → 1.36 2.11 1.80", "O -1.29 2.10 1.91 → -1.36 2.12 1.80", "O 0.00 -0.14 2.11 → -0.01 -0.16 2.28", "O 0.00 -1.96 -0.46 → 0.03 -2.21 -0.60", "O 0.00 -0.22 -2.58 → -0.01 -0.16 -2.46", "Be 1.47 0.49 2.51 → 1.36 0.59 2.42", "Be -1.47 0.49 2.51 → -1.38 0.59 2.43", "Be 0.00 3.04 2.48 → 0.00 2.88 2.34", "Be 1.30 2.06 -0.06 → 1.38 2.17 0.15", "Be -1.30 2.06 -0.06 → -1.39 2.20 0.15", "Be -1.41 0.56 -2.12 → -1.50 0.67 -2.18", "Be 0.00 -1.76 2.37 → 0.00 -1.86 2.54", "Be 1.41 0.56 -2.12 → 1.48 0.65 -2.16", "Be -1.34 -2.55 0.13 → -1.36 -2.62 0.13", "Be 1.34 -2.55 0.13 → 1.42 -2.66 0.13", "O 1.34 -2.52 1.81 → 1.37 -2.60 1.86", "O -1.34 -2.52 1.81 → -1.35 -2.58 1.86", "O 0.00 3.00 -0.49 → 0.00 2.89 -0.40", "Be 0.00 -1.80 -2.05 → 0.01 -1.86 -2.11", "Be 2.79 -0.22 0.12 → 2.65 -0.22 0.15", "Be -2.79 -0.22 0.12 → -2.63 -0.21 0.14", "Be 0.00 2.93 -2.11 → 0.00 2.93 -2.06", "O 2.72 -0.22 1.82 → 2.68 -0.21 1.81", "O 2.71 -1.77 -0.39 → 2.70 -1.78 -0.41", "O -1.35 2.14 -2.61 → -1.36 2.19 -2.64", "O 1.35 2.14 -2.61 → 1.36 2.18 -2.62", "O -2.71 -1.77 -0.39 → -2.68 -1.78 -0.41", "O -2.72 -0.22 1.82 → -2.68 -0.21 1.81", "O 0.00 2.92 4.06 → 0.00 2.88 4.00", "O 1.39 0.57 4.09 → 1.39 0.59 4.08", "O -1.39 0.57 4.09 → -1.40 0.60 4.08", "O 0.00 4.48 1.82 → 0.00 4.43 1.81", "Be 2.70 -1.77 2.34 → 2.69 -1.77 2.35", "Be 2.69 2.90 2.35 → 2.70 2.89 2.35", "Be -2.69 2.90 2.35 → -2.70 2.89 2.35"]}, "run_times": ["r²SCAN single point, in the DFT code, 2 runs (145 atoms): 16 to 34 s each on 16 vCPUs (AMD EPYC).", "HSE06 single point, in the DFT code, 2 runs (145 atoms): 95 to 165 s each on 16 vCPUs (AMD EPYC).", "RPA+ single point on r²SCAN's orbitals, in the DFT code, 2 runs (145 atoms): 1,461 to 1,478 s each on 32 vCPUs (AMD EPYC).", "RPA+ single point on HSE06's orbitals, in the DFT code, 2 runs (145 atoms): 1,943 to 2,144 s each on 32 vCPUs (AMD EPYC)."]}